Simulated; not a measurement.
{"formula": "La3Pd5Si", "space_group": "Imma", "property": "surface energy and work function", "of": {"face": "(0 1 1)", "terminations": ["2 Pd, with LaPd2 at 1.16 Å beneath it as cut", "LaPd2, with LaSi at 0.28 Å beneath it as cut"]}, "method": {"name": "r²SCAN on a slab", "program": "dft", "known_error": "In our r²SCAN tests, work functions were 0.2 eV too low on average and up to 0.7 (37 faces of 16 crystals), and five elements' mean surface energies within 21% of measurement; compounds' are untested."}, "notes": ["The surface stress is rough: in our test on one face of a metal, it went from 0.8 to 1.9 N/m with the mesh and the thickness.", "The cut breaks 24.5 La–Pd (3.05 to 3.48 Å), 10.5 Pd–Pd (3.02 to 3.07 Å), 5.3 La–La (3.77 to 3.85 Å), 3.5 La–Si (3.20 Å) and 3.5 Pd–Si (2.48 Å) bonds per nm², for the two new faces together.", "The slab's two sides differ, so its energy and stress are their means, and any pair of numbers is in the order of the terminations.", "The slab is bare and stoichiometric. A learned potential (PET-OMat) chose its cut and starting positions, from which r²SCAN relaxed it, with its middle held. A reconstruction may have been missed, and no other thickness was tried."], "values": {"mean_surface_energy_J_per_m2": 1.24, "work_function_eV": [3.9, 3.06], "mean_tensile_surface_stress_averaged_over_directions_N_per_m": 0.6, "outer_atoms_move_out_from_slab_middle_A": [{"Pd": -0.36}, {"La": -0.08, "Pd": -0.3}]}, "structure": {"cell": {"a": 7.476, "b": 13.204, "c": 7.683}, "sites": [["La", "4e", 0, 0.25, 0.6321], ["La", "8h", 0, 0.0489, 0.2693], ["Pd", "4c", 0.25, 0.25, 0.25], ["Pd", "16j", 0.1975, 0.1082, 0.9373], ["Si", "4e", 0, 0.25, 0.0378]], "relaxed_in": "r²SCAN", "starting_structure": "a calculated one from the Materials Project", "slab": {"atoms": 36, "thickness_A": 13.3, "surface_cell": {"a": 7.48, "b": 8.5, "gamma": 63.9}}}, "ground_state": {"method": "r²SCAN", "program": "dft", "energy_above_hull_meV_per_atom": 0, "magnetic_order": "none"}, "notes_on_the_results": {"notes": ["Another cut of this face gives 1.23 J/m².", "Another cut of this face gives 1.24 J/m², as the mean of its two sides."]}, "run_times": {"this_property": ["The learned potential PET-OMat, first guess at the structure, which DFT may not use (18 atoms): 7 s on 4 vCPUs (Intel Xeon).", "The learned potential PET-OMat, screening and relaxations of candidate slabs, 3 runs (at most 112 atoms): from 75 s (1 face) to 10 min (13 faces) on 16 vCPUs (AMD EPYC), summing to 13 min.", "r²SCAN relaxation in a fixed cell, 7 runs (cell with vacuum): from 43 s (36 atoms, 25 k-points, 5 steps) to 3.4 min (72 atoms, 15 k-points, 6 steps) on 16 vCPUs (AMD EPYC), summing to 12 min.", "r²SCAN single point, 12 runs: from 46 s (18 atoms, 637 k-points) to 4.8 min (36 atoms, 320 k-points) on 16 vCPUs, summing to 25 min.", "Together these used 13 vCPU-hours.", "These runs were for 7 cuts of its faces together."]}}